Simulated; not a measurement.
{"formula": "BaAg2Al3", "space_group": "P6/mmm", "property": "optical response and colour of a metal", "method": {"name": "r²SCAN", "program": "dft", "known_error": "In our tests on 21 metals, its reflectance near 633 nm missed the measured one by 4 percentage points in the median, but by 19 to 28 in copper, TiN and AuAl₂, and in an earlier test by 38 in VN."}, "notes": ["The spectrum is that of independent particles, without local fields or spin–orbit coupling. The free electrons' damping isn't calculated, but taken as 0.1 eV. The transitions between bands are smeared by 0.1 eV, and their lifetimes, which would smooth peaks and dips, are left out.", "A reflectance is a flat surface's at normal incidence, and the colour is that of its mirror reflection in daylight. They and ε are means over polarisations. The film is free-standing and has that mean ε, and the sunlight is AM1.5G. The sphere is far smaller than the wavelength, and a value for a range is a mean over photon energy. The dip is the lowest clear local minimum from 390 to 750 nm, and its place is only rough.", "r²SCAN puts the filled d bands of Ag too high, so any transitions from them begin too low, in a true metal by some tenths of an eV.", "The lowest plasmon is taken as the first energy at which ε₁ rises through zero with an ε₂ under 2, or under 5 if that zero is sharp. The strongest peak of energy loss can lie far higher. Over 8 eV ε₁ often grazes zero, so the plasmon can be many eV wide, and another zero could have counted. Its energy hasn't been tested against measurement."], "structure": {"cell": {"a": 5.779, "c": 4.458}, "sites": [["Ba", "1a", 0, 0, 0], ["Ag", "2c", "1/3", "2/3", 0], ["Al", "3g", 0.5, 0, 0.5]], "relaxed_in": "r²SCAN", "starting_structure": "a calculated one from the Alexandria database"}, "values": {"unscreened_plasma_energy_of_free_electrons_eV": 5.09, "least_unscreened_plasma_energy_over_polarisations_eV": 4.99, "polarisation_of_plasmon_and_onset": "none, as they are those of the mean ε", "lowest_plasmon_eV": 11.23, "interband_onset_eV": null, "reflectance_percent": {"450 nm": 51, "550 nm": 63, "633 nm": 64, "650 nm": 64}, "permittivity_at_633_nm": {"ε1": -9.6, "ε2": 21}, "dip_in_reflectance": {"wavelength_nm": 460, "reflectance_percent": 51}, "interband_ε2": {"0.5 eV": 18, "0.75 eV": 20, "1 eV": 25, "1.25 eV": 40, "1.5 eV": 35, "2 eV": 20, "3 eV": 13, "5 eV": 5.0}, "plasmonic_quality_−ε1/ε2_at_633_nm": 0.46, "colour_CIELAB": {"L*": 83, "a*": -1, "b*": 9, "C*": 9}, "sunlight_absorbed_by_an_opaque_piece_percent": 36, "daylight_through_a_10_nm_film_percent": 25, "width_of_hyperbolic_range_eV": 0.0, "absorption_of_a_small_sphere_in_water_um2_per_um3": {"400 to 700 nm": 18, "700 to 1350 nm": 4.2}, "mean_interband_ε2_from_800_to_2500_nm": 28}, "ground_state": {"method": "r²SCAN", "program": "dft", "energy_above_hull_meV_per_atom": 31, "magnetic_order": "none"}, "notes_on_the_results": {"notes": ["The free electrons' plasma energy is 5.09 eV (5.0 across c and 5.3 along c). The mean ε₁ first rises through zero at 0.92 eV, but with an ε₂ of 24 that is too damped to count as a plasmon. The lowest zero that is sharp, or has little loss, is the plasmon at 11.23 eV.", "Up to 8 eV, the mean ε₂ of the transitions between bands has a local peak of 42 at 1.3 eV. It is already over 1 at 0.3 eV, the lowest energy that is looked at, so no onset is given. A clear window, in which it stays under 1 just above the plasmon, is looked for only where the plasmon lies under 5 eV.", "The absorption of a small sphere of it in water has no strong, clear peak between 0.5 and 5 eV, but rises to 110 μm² per μm³ by 5 eV. The sphere's plasmon needs ε₁ near −3.5 and a small ε₂.", "From 2.66 eV to 2.98 eV, ε₁ is negative for one polarisation and positive for another, and that is the widest of several such stretches. But to count as hyperbolic it has to be larger in size than ε₂ in both, and no such range is 0.05 eV wide. Within that stretch it comes nearest at 2.80 eV, where ε is −6.0 + 12i across c and 4.2 + 12i along c."]}, "run_times": {"this_property": ["r²SCAN single point with independent-particle optics (6 atoms, 640 k-points, 74 bands, k·p interpolation between the k-points): 38 s on 4 vCPUs (AMD EPYC)."]}}